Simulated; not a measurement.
{"what": "the Al 2p, Ga 2p and O 1s XPS lines at a defect", "defect": "a vacancy of O", "place": "1.9 Å into the amorphous Al₂O₃ from interface 1, amorphous InGa₃Zn₂O₈ under amorphous Al₂O₃", "stack": "amorphous Al₂O₃ on amorphous InGa₃Zn₂O₈", "series": ["XPS lines: the O vacancy in a stack of amorphous Al₂O₃ on amorphous InGa₃Zn₂O₈, by its depth at interface 1, amorphous InGa₃Zn₂O₈ under amorphous Al₂O₃"], "model": "The clean cell has 270 atoms and is 11.0 × 11.0 Å in the plane. It repeats 14 Å of amorphous InGa₃Zn₂O₈ and 11 Å of amorphous Al₂O₃, with no vacuum. The periodic stack has 14 Å of amorphous InGa₃Zn₂O₈ and 11 Å of amorphous Al₂O₃, with two abrupt interfaces and no hydrogen. Both glasses were melted and quenched together, with walls to keep their cations from mixing, on the learned potential NEP89, and then annealed on the learned potential PET-MAD, while a restraint kept the layers from polarising along the normal. This one was chosen from 8 that r²SCAN relaxed, by their energies, gaps, built-in fields and odd coordinations. It was quenched as InGaZnO₄, and Ga then replaced half of the In, evenly in depth and on the sites with fewer neighbours. r²SCAN aged it by keeping whichever of 1022 local disturbances lowered it, and relaxed its atoms and its period at a fixed area. The glass rearranged on that replacement, with atoms moving by up to 2.2 Å, so a site may have other neighbours than in the InGaZnO₄ stack. It is one model of many possible local structures.", "method": "XPS binding energies by ΔSCF in VASP 6.6.1, with plane waves to 420 eV and PAW potentials, in the screened hybrid HSE06, the meta-GGA r²SCAN and the GGA PBEsol, each self-consistent. A binding energy is the total energy with one core electron taken from one atom, less the ground state's, with the atoms held. The valence electrons relax about the hole. The hole is spherical and has no spin, and the other core electrons are frozen, so there are no multiplets, spin–orbit splittings, satellites or widths. The structures were relaxed beforehand in our DFT code's HSE06. The runs have the one k-point (¼, ¼, ¼). The electron leaves the cell, and the hole's periodic images are removed by this study's own solution of Komsa and Pasquarello's model, with the layers' calculated optical permittivities. That leaves a lone hole at its nearest interface, with the thick layer on each side going on for ever, and with any layer of under 8.5 Å between them as it is. No layer has free carriers. The defect has the lowest form that a search found near its site, from starts that were built by rule or proposed by learned potentials. It's named as it was built, and its bonds show what it became. Only a few of the added and near atoms have a hole. Most near ones were picked for a bond to an added atom or for the largest change of their potential in our DFT code, so they aren't typical. Each charge has the spin that a search for lower electronic states found in our DFT code, and keeps it with the hole. Of the charges that stayed at the defect, those given are up to three that HSE06 has lowest as the Fermi level crosses the upper half of the gap of amorphous InGa₃Zn₂O₈, with the one at its top, and the neutral one of a bare O vacancy. None under −4 was tried, and those over +4 only for some impurities and added protons. The defect's own images are removed by that model too, with static permittivities, and its cell is lined up with the clean stack at the far atoms. The PAW files are Al_GW, Ga_d, In_d, O and Zn. VASP's warning from BRMIX comes once, as a charged cell's run starts from neutral atoms' densities, and is harmless there. Where mixing didn't settle, a run went on by direct minimisation, and any error from FEXCP is that first try's.", "known_errors": "Against measurements, this study's HSE06 values (r²SCAN's at metals) were off on average by 0.32 eV (28.4%) in 55 shifts of atoms at interfaces or defects (with the right sign in 50 of the 51 of 0.3 eV or more), 0.33 eV (12.1%) in 16 shifts between layers (with the right sign in 16 of the 16 of 0.3 eV or more) and 0.42 eV (42% of a typical shift of 1 eV) in 38 lines counted from another element's or from a metal's Fermi level. Our marks are 25% with nine right signs in ten for each of the first two groups, and 0.5 eV for the third. By those, the first misses. Without GeO₂'s values, whose miss led us to change Ge's PAW file, the first group was 0.29 eV (26.6%) off, and the first misses. 49 more measured values have no calculated one. A measured peak's assignment to a bonding is itself often inferred, and some were measured on another shell, as Ga's and Ge's 3d. Of the shifts in the first two groups, Ga's 6 were 0.39 eV (55%) off, too small; O's 12 were 0.50 eV (32.1%) off. As a test of the frozen core, HSE06's shifts between gas molecules were set against all-electron ΔSCF in PySCF: Al 2p was, on average over 2 shifts, 0.15 eV (12%) off; Ga 2p was, on average over 2 shifts, 0.08 eV (5%) too large; O 1s was, on average over 15 shifts, 0.02 eV (1%) off. In r²SCAN, a cell of twice the area moved six shifts in three clean stacks by up to 0.04 eV (4% of a shift of 1 eV), and a 4 × 4 mesh of k-points by up to 0.01. A shift between two layers includes this model's interface dipole. Its error can only be judged from the band offsets, which have the functional's own error too. Over this study's defects the size checks average 0.02, 0.03 and 0.07 eV at charges 0, ±1 and ±2 (about 9, 3 and 6% of the initial-state changes), though far-reaching forms have none. At ±3 and ±4, where few have one, the correction for the defect's images averages 0.4 eV (25%). No higher charge has one, so those are the least sure. ", "notes": ["With the defect in charge 0, in a cell of twice the area, where it may have relaxed to another form, the potential at these atoms differs by up to 0.44 eV in our DFT code's HSE06."], "conventions": "A shift is positive where the binding energy is higher, and counts from a layer's mean line in the clean stack: Al 2p and O 1s from that of the amorphous Al₂O₃ and Ga 2p and O 1s from that of the amorphous InGa₃Zn₂O₈. A mean line is that of the layer's regular inner atoms, with their mean initial state and the mean screening of up to three of them. A shift's initial-state part is that of the core's Kohn–Sham level in the ground state, and its final-state part is the rest, which comes from how the hole is screened. Where both layers have an element, each atom's shift counts from the layer in which it lies. No shift between the two layers is given, since this model's interface dipole is probably far from a real stack's. Each binding energy is calculated as a difference from the same line in a gas, and put on an absolute scale by the measured Al 2p at 79.33 eV in Al(C₅H₇O₂)₃ (as given in Schaaf, Lawrence Berkeley Laboratory preprint LBL-4176, 1975, on an old scale that is probably about 0.2 eV low) and O 1s at 539.9 eV in H₂O (as given in Huang, J. Chem. Theory Comput., 20, 7990, 2024). A shift uses no measured value. The valence edge of amorphous InGa₃Zn₂O₈ is its bulk's, at the layer's middle in the clean stack, in each functional's own bands, and a crystal's includes spin–orbit coupling. Its distance from this cell's last filled level is our DFT code's, with r²SCAN's for PBEsol. A measurement from the Fermi level is higher by that level's height over the edge. An IAO charge is an atom's charge in our DFT code's intrinsic atomic orbitals, in HSE06, without the hole. Atoms keep their numbers in the clean stack. A depth counts from the plane that divides two layers, which an interface's own atoms can lie on either side of. Interface 1 is amorphous InGa₃Zn₂O₈ under amorphous Al₂O₃. Interface 2 is amorphous InGa₃Zn₂O₈ over amorphous Al₂O₃. Added atoms follow the last. A change is an atom's binding energy with the defect, less its own in the clean stack. Places in Å count from the defect's centre, with z across the layers. In the model of the images the defect is three Gaussian charges of either sign, at that centre and 4 Å above and below it, which add up to its own and are fitted to the far atoms' levels. A size check is what a cell of twice the area, relaxed again, would add to a line's initial-state part, going by the potential at that atom in our DFT code's HSE06. The values don't include it.", "mean_lines_of_the_clean_stack": [{"line": "Ga 2p", "layer": "amorphous InGa₃Zn₂O₈", "inner_atoms": 18, "of_which_a_hole_counts_in_the_mean": 3, "shift_eV": "the zero", "Ga 2p binding energy from the valence edge of amorphous InGa₃Zn₂O₈, less that of gaseous GaCl₃ from the vacuum, eV": {"HSE06": -11.05, "r²SCAN": -10.27, "PBEsol": -10.0}, "standard_deviation_of_their_initial_state_shifts_in_PBEsol_eV": 0.25, "slope_of_the_layer's_initial_state_shifts_along_z_in_PBEsol_eV_per_nm": 0.11, "part of the line that is screening by the other layers, in the continuum model, eV": 0.03}, {"line": "O 1s", "layer": "amorphous InGa₃Zn₂O₈", "inner_atoms": 45, "of_which_a_hole_counts_in_the_mean": 3, "shift_eV": "the zero", "O 1s binding energy from the valence edge of amorphous InGa₃Zn₂O₈, eV": {"HSE06": 528.02, "r²SCAN": 528.86, "PBEsol": 529.22}, "standard_deviation_of_their_initial_state_shifts_in_PBEsol_eV": 0.39, "slope_of_the_layer's_initial_state_shifts_along_z_in_PBEsol_eV_per_nm": 0.11, "part of the line that is screening by the other layers, in the continuum model, eV": 0.03}, {"line": "Al 2p", "layer": "amorphous Al₂O₃", "inner_atoms": 24, "of_which_a_hole_counts_in_the_mean": 3, "shift_eV": "the zero", "Al 2p binding energy on a scale that puts the mean O 1s line of the amorphous Al₂O₃ at 531 eV, eV": {"HSE06": 74.55, "r²SCAN": 74.48, "PBEsol": 74.4}, "standard_deviation_of_their_initial_state_shifts_in_PBEsol_eV": 0.3, "slope_of_the_layer's_initial_state_shifts_along_z_in_PBEsol_eV_per_nm": -0.11, "part of the line that is screening by the other layers, in the continuum model, eV": -0.05}, {"line": "O 1s", "layer": "amorphous Al₂O₃", "inner_atoms": 39, "of_which_a_hole_counts_in_the_mean": 3, "shift_eV": "the zero", "standard_deviation_of_their_initial_state_shifts_in_PBEsol_eV": 0.45, "slope_of_the_layer's_initial_state_shifts_along_z_in_PBEsol_eV_per_nm": -0.11, "part of the line that is screening by the other layers, in the continuum model, eV": -0.04}], "the_same_atoms_in_the_clean_stack": [{"atom": "Al171", "place": "2.5 Å into the amorphous Al₂O₃ from interface 1", "bonds_angstrom": {"O134": 1.867, "O229": 1.872, "O210": 1.894, "O228": 1.898, "O205": 1.925, "O82": 2.17}, "iao_charge": 1.26, "Al 2p shift, eV": {"HSE06": 0.2, "r²SCAN": 0.21, "PBEsol": 0.15}, "parts_of_PBEsol's_shift_eV": {"initial_state": 0.27, "final_state": -0.12}}, {"atom": "Ga25", "place": "0.7 Å into the amorphous Al₂O₃ from interface 1", "bonds_angstrom": {"O225": 1.943, "O117": 1.956, "O229": 1.965, "O122": 1.994, "O106": 2.063}, "iao_charge": 1.15, "Ga 2p shift, eV": {"HSE06": 0.4, "r²SCAN": 0.39, "PBEsol": 0.38}, "parts_of_PBEsol's_shift_eV": {"initial_state": 0.2, "final_state": 0.18}}, {"atom": "O82", "place": "2.0 Å into the amorphous Al₂O₃ from interface 1", "bonds_angstrom": {"Al153": 1.898, "Al172": 1.898, "Al171": 2.17, "Al149": 2.184}, "iao_charge": -0.87, "O 1s shift, eV": {"HSE06": -0.19, "r²SCAN": -0.2, "PBEsol": -0.17}, "parts_of_PBEsol's_shift_eV": {"initial_state": 0.26, "final_state": -0.43}}, {"atom": "O204", "place": "0.1 Å into the amorphous Al₂O₃ from interface 1", "bonds_angstrom": {"Al149": 1.772, "Ga8": 1.797, "Al172": 1.803}, "bond_angles_degrees": [106, 108, 126], "iao_charge": -0.87, "O 1s shift, eV": {"HSE06": -0.23, "r²SCAN": -0.29, "PBEsol": -0.29}, "parts_of_PBEsol's_shift_eV": {"initial_state": -0.07, "final_state": -0.22}}], "with_the_defect": [{"charge": "+2", "net_spin_moment_mu_B": 0, "Fermi levels at which our DFT code's HSE06 has it lowest of the charges that stayed at the defect, in eV over the valence edge of amorphous InGa₃Zn₂O₈ where that layer comes nearest, in a gap of 2.86 eV": [0.0, 2.86], "place": "1.9 Å into the amorphous Al₂O₃ from interface 1", "new_bonds_angstrom": {"Ga3–O103": 2.26, "Al150–O236": 2.13}, "atoms_with_a_hole": [{"atom": "Al171", "which": "2.2 Å from the defect's centre", "place": "2.5 Å into the amorphous Al₂O₃ from interface 1", "bonds_angstrom": {"O210": 1.765, "O134": 1.816, "O228": 1.828, "O205": 1.928, "O82": 2.041}, "iao_charge": 1.32, "Al 2p shift, eV": {"HSE06": 1.4, "r²SCAN": 1.36, "PBEsol": 1.27}, "parts_of_PBEsol's_shift_eV": {"initial_state": 1.36, "final_state": -0.09}, "change_eV": {"HSE06": 1.2, "r²SCAN": 1.14, "PBEsol": 1.12}, "parts_of_PBEsol's_change_eV": {"initial_state": 1.09, "final_state": 0.03}, "size_check_eV": 0.04}, {"atom": "Ga25", "which": "3.0 Å from the defect's centre", "place": "0.1 Å into the amorphous Al₂O₃ from interface 1", "bonds_angstrom": {"O225": 1.852, "O117": 1.91, "O106": 1.913, "O122": 1.971}, "iao_charge": 1.17, "Ga 2p shift, eV": {"HSE06": 1.26, "r²SCAN": 1.2, "PBEsol": 1.13}, "parts_of_PBEsol's_shift_eV": {"initial_state": 1.02, "final_state": 0.11}, "change_eV": {"HSE06": 0.86, "r²SCAN": 0.81, "PBEsol": 0.75}, "parts_of_PBEsol's_change_eV": {"initial_state": 0.82, "final_state": -0.07}, "size_check_eV": 0.03}, {"atom": "O82", "which": "2.7 Å from the defect's centre", "place": "2.0 Å into the amorphous Al₂O₃ from interface 1", "bonds_angstrom": {"Al172": 1.939, "Al153": 1.972, "Al171": 2.041, "Al149": 2.165}, "iao_charge": -0.86, "O 1s shift, eV": {"HSE06": 0.96, "r²SCAN": 0.91, "PBEsol": 0.88}, "parts_of_PBEsol's_shift_eV": {"initial_state": 1.36, "final_state": -0.48}, "change_eV": {"HSE06": 1.15, "r²SCAN": 1.11, "PBEsol": 1.05}, "parts_of_PBEsol's_change_eV": {"initial_state": 1.1, "final_state": -0.05}, "size_check_eV": 0.02}, {"atom": "O204", "which": "2.0 Å from the defect's centre", "place": "0.5 Å into the amorphous Al₂O₃ from interface 1", "bonds_angstrom": {"Al172": 1.761, "Al149": 1.777, "Ga8": 1.853}, "bond_angles_degrees": [101, 111, 140], "iao_charge": -0.87, "O 1s shift, eV": {"HSE06": 0.74, "r²SCAN": 0.67, "PBEsol": 0.6}, "parts_of_PBEsol's_shift_eV": {"initial_state": 0.84, "final_state": -0.24}, "change_eV": {"HSE06": 0.98, "r²SCAN": 0.96, "PBEsol": 0.9}, "parts_of_PBEsol's_change_eV": {"initial_state": 0.9, "final_state": 0.0}, "size_check_eV": -0.01}], "near_atoms_angstrom": {"O204": [1.22, 0.47, -1.45], "Al171": [-0.68, 1.98, 0.6], "Al172": [2.19, 0.69, 0.0], "O134": [-1.1, 1.98, -1.17], "O82": [1.23, 2.38, 0.02], "O205": [-2.31, 1.05, 1.07], "Al188": [0.49, -0.04, 2.75], "O228": [-0.12, 1.6, 2.3], "Al149": [0.47, 2.0, -1.97], "O122": [-2.47, -1.46, -0.04], "O221": [2.07, 0.7, 1.88], "O220": [-1.03, -1.02, 2.5], "Ga25": [-1.76, -1.47, -1.88], "O61": [2.81, -0.93, 0.2], "Al183": [-2.49, -0.63, 1.56], "Ga8": [1.25, -0.46, -3.05], "O133": [1.07, -3.18, 0.2]}, "PBEsol's initial-state changes of the near atoms' lines, with no hole, eV": {"O204 1s": 0.9, "Al171 2p": 1.09, "Al172 2p": 0.74, "O134 1s": 0.95, "O82 1s": 1.1, "O205 1s": 0.74, "Al188 2p": 0.62, "O228 1s": 0.98, "Al149 2p": 0.71, "O122 1s": 0.81, "O221 1s": 0.9, "O220 1s": 0.71, "Ga25 2p": 0.82, "O61 1s": 0.66, "Al183 2p": 0.63, "Ga8 2p": 0.61, "O133 1s": 0.64}}, {"charge": "0", "net_spin_moment_mu_B": 0, "Fermi levels at which our DFT code's HSE06 has it lowest of the charges that stayed at the defect, in eV over the valence edge of amorphous InGa₃Zn₂O₈ where that layer comes nearest, in a gap of 2.86 eV": "none", "place": "1.9 Å into the amorphous Al₂O₃ from interface 1", "new_bonds_angstrom": {"Ga3–O103": 2.17, "Ga39–O117": 2.06}, "broken_bonds_angstrom": {"Ga25–O117": 3.06, "Al146–O213": 2.69}, "atoms_with_a_hole": [{"atom": "Al171", "which": "2.0 Å from the defect's centre", "place": "2.5 Å into the amorphous Al₂O₃ from interface 1", "bonds_angstrom": {"O210": 1.814, "O134": 1.822, "O228": 1.856, "O205": 1.933, "O82": 2.113}, "iao_charge": 1.21, "Al 2p shift, eV": {"HSE06": 0.69, "r²SCAN": 0.65, "PBEsol": 0.61}, "parts_of_PBEsol's_shift_eV": {"initial_state": 1.03, "final_state": -0.42}, "change_eV": {"HSE06": 0.49, "r²SCAN": 0.43, "PBEsol": 0.46}, "parts_of_PBEsol's_change_eV": {"initial_state": 0.76, "final_state": -0.3}, "size_check_eV": -0.07}, {"atom": "Ga25", "which": "1.8 Å from the defect's centre", "place": "0.9 Å into the amorphous Al₂O₃ from interface 1", "bonds_angstrom": {"O122": 1.995, "O225": 2.052, "O106": 2.205}, "bond_angles_degrees": [84, 94, 112], "iao_charge": 0.55, "Ga 2p shift, eV": {"HSE06": -0.63, "r²SCAN": -0.57, "PBEsol": -0.46}, "parts_of_PBEsol's_shift_eV": {"initial_state": -0.03, "final_state": -0.43}, "change_eV": {"HSE06": -1.03, "r²SCAN": -0.96, "PBEsol": -0.84}, "parts_of_PBEsol's_change_eV": {"initial_state": -0.23, "final_state": -0.61}, "size_check_eV": 0.08}, {"atom": "O82", "which": "2.6 Å from the defect's centre", "place": "1.9 Å into the amorphous Al₂O₃ from interface 1", "bonds_angstrom": {"Al172": 1.892, "Al153": 1.965, "Al171": 2.113, "Al149": 2.133}, "iao_charge": -0.86, "O 1s shift, eV": {"HSE06": 0.37, "r²SCAN": 0.35, "PBEsol": 0.35}, "parts_of_PBEsol's_shift_eV": {"initial_state": 0.86, "final_state": -0.51}, "change_eV": {"HSE06": 0.56, "r²SCAN": 0.55, "PBEsol": 0.52}, "parts_of_PBEsol's_change_eV": {"initial_state": 0.6, "final_state": -0.08}, "size_check_eV": -0.44}, {"atom": "O204", "which": "2.4 Å from the defect's centre", "place": "0.2 Å into the amorphous Al₂O₃ from interface 1", "bonds_angstrom": {"Al149": 1.771, "Al172": 1.781, "Ga8": 1.835}, "bond_angles_degrees": [108, 109, 141], "iao_charge": -0.87, "O 1s shift, eV": {"HSE06": -0.09, "r²SCAN": -0.14, "PBEsol": -0.12}, "parts_of_PBEsol's_shift_eV": {"initial_state": 0.23, "final_state": -0.35}, "change_eV": {"HSE06": 0.14, "r²SCAN": 0.15, "PBEsol": 0.17}, "parts_of_PBEsol's_change_eV": {"initial_state": 0.3, "final_state": -0.13}, "size_check_eV": -0.09}], "near_atoms_angstrom": {"Ga25": [-1.13, -0.9, -1.02], "Al171": [-0.75, 1.82, 0.54], "Al172": [2.15, 0.66, -0.08], "O204": [1.56, 0.66, -1.76], "O82": [1.24, 2.31, -0.01], "O134": [-1.06, 2.15, -1.23], "Al188": [0.43, -0.07, 2.73], "O228": [-0.18, 1.57, 2.29], "O205": [-2.41, 0.99, 1.08], "O221": [2.04, 0.67, 1.88], "O61": [2.7, -0.98, 0.2], "Al149": [0.55, 2.09, -2.01], "O220": [-1.13, -1.04, 2.61], "O122": [-2.59, -1.62, 0.14], "Al183": [-2.57, -0.68, 1.64], "O133": [0.99, -3.23, 0.19], "O225": [-0.93, -2.86, -1.61]}, "PBEsol's initial-state changes of the near atoms' lines, with no hole, eV": {"Ga25 2p": -0.23, "Al171 2p": 0.76, "Al172 2p": 0.36, "O204 1s": 0.3, "O82 1s": 0.6, "O134 1s": 0.39, "Al188 2p": 0.22, "O228 1s": 0.49, "O205 1s": 0.42, "O221 1s": 0.32, "O61 1s": 0.34, "Al149 2p": 0.13, "O220 1s": 0.25, "O122 1s": -0.03, "Al183 2p": 0.23, "O133 1s": 0.34, "O225 1s": 0.0}}], "agreement_of_the_functionals_on_the_changes": {"margin": 0.1, "all methods": {"on_each_atom's_sign": {"agree": 8, "disagree": 0}, "on_each_pair's_order": {"agree": 26, "disagree": 0, "too_close_to_tell": 2}}, "r²SCAN against HSE06": {"on_each_atom's_sign": {"agree": 8, "disagree": 0}, "on_each_pair's_order": {"agree": 26, "disagree": 0, "too_close_to_tell": 2}, "mean_difference": -0.02, "mean_absolute_difference_as_percent_of_the_mean_size": 5.0, "mean_absolute_difference_in_changes_between_atoms_as_percent_of_their_mean_size": 6.2}, "PBEsol against HSE06": {"on_each_atom's_sign": {"agree": 8, "disagree": 0}, "on_each_pair's_order": {"agree": 26, "disagree": 0, "too_close_to_tell": 2}, "mean_difference": -0.0275, "mean_absolute_difference_as_percent_of_the_mean_size": 10.3, "mean_absolute_difference_in_changes_between_atoms_as_percent_of_their_mean_size": 13.1}}, "median minutes for one hole on 32 CPUs, with each functional starting from the last one's orbitals": {"PBEsol": 8.8, "r²SCAN": 5.6, "HSE06": 67.9}, "run_times": ["single points of the ground state in VASP, in PBEsol, then r²SCAN, then HSE06, 3 runs (269 to 270 atoms): 4,562 to 6,343 s each on 32 vCPUs (AMD EPYC).", "single points with a core hole in VASP, in PBEsol, then r²SCAN, then HSE06, 24 runs (269 to 270 atoms): 3,182 to 8,936 s each on 32 vCPUs (AMD EPYC, Intel Xeon)."]}